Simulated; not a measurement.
{"formula": "Zr3AuZn2", "space_group": "P4/mmm", "property": "electric field gradients and quadrupole couplings", "method": {"name": "r²SCAN", "program": "dft", "known_error": "These runs use's own PAW data, which differ from the ground state's."}, "notes": ["The gradients are for atoms at rest. Vzz is the tensor's principal value of largest size. A coupling is the size of eQVzz/h, for the isotope's tabulated quadrupole moment Q (Stone, IAEA, INDC(NDS)-0833, 2021). A site's number counts its element's sites in the structure's order.", "Spin–orbit coupling is left out, which can move the gradients at and beside Au. In our tests it moved some heavy elements' by next to nothing, and Bi's in Bi₂Se₃ by over half."], "caution": "Some of these results are doubtful; see the notes after them.", "values": {"sites": {"Zr1": {"Vzz_1e21_V_per_m2": -1.33, "asymmetry": 0.0, "isotope": "91Zr", "quadrupole_coupling_size_MHz": 5.67, "highest_NQR_line_MHz": 1.7}, "Zr2": {"Vzz_1e21_V_per_m2": -0.56, "asymmetry": 0.0, "isotope": "91Zr", "quadrupole_coupling_size_MHz": 2.36, "highest_NQR_line_MHz": 0.709}, "Au": {"Vzz_1e21_V_per_m2": -16.2, "asymmetry": 0.0, "Vzz_axis": "along c", "isotope": "197Au", "quadrupole_coupling_size_MHz": 214, "highest_NQR_line_MHz": 107}, "Zn": {"Vzz_1e21_V_per_m2": 0.26, "asymmetry": 0.0, "isotope": "67Zn", "quadrupole_coupling_size_MHz": 0.775, "highest_NQR_line_MHz": 0.232}}}, "structure": {"cell": {"a": 3.323, "c": 10.256}, "sites": [["Zr", "1a", 0, 0, 0], ["Zr", "2g", 0, 0, 0.3245], ["Au", "1d", 0.5, 0.5, 0.5], ["Zn", "2h", 0.5, 0.5, 0.1615]], "relaxed_in": "r²SCAN", "starting_structure": "a calculated one from the Alexandria database"}, "ground_state": {"method": "r²SCAN", "program": "dft", "energy_above_hull_meV_per_atom": 48, "magnetic_order": "none"}, "notes_on_the_results": {"notes": ["By Löwdin's projections in the DFT code, Au's d orbitals hold 9.56 electrons, and dxy + dx²−y² − (dxz + dyz)/2 − dz² is −0.01, with z along the axis of Vzz. These counts move charge from anions to cations, so they compare only between sites with like neighbours, and to about 0.03 electron. A positive imbalance makes Vzz more positive, but uneven p orbitals, which aren't counted, often outweigh it.", "The gradient at Au is less sure than the known error says. Those of linear gold(I) were 11 to 38% too small, and those of square-planar gold(III) up to 1.9 mm/s off, most of all where the measured one is near zero.", "At Zr1, Zr2 and Zn, a coarser mesh of k-points may change the gradient by up to a quarter, or by 0.04 × 10²¹ V/m² where it is small."]}, "run_times": {"this_property": ["r²SCAN single point with electric field gradients (6 atoms, 3,528 k-points): 38 s on 4 vCPUs (Intel Xeon).", "r²SCAN single point with electric field gradients on a coarser k-mesh as a check (6 atoms, 1,568 k-points): 33 s on 4 vCPUs (Intel Xeon).", "r²SCAN single point (6 atoms, 768 k-points): 14 s on 4 vCPUs (AMD EPYC).", "Together these used 5.7 vCPU-minutes."]}}